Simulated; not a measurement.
{"step": "CHNH* → HCN* + H*", "face": "RuAl(100)", "about": "Part of a network of reactions for the thermal atomic layer deposition of RuAl on itself. The slab was cut from the crystal at rev-vdW-DF2's lattice (a = 2.993 Å), and is 8.8 Å thick, with its lowest 57% of atoms held and Al outermost. In rev-vdW-DF2 it had the lowest surface energy of 8 endings of 5 low-index faces that aren't polar, each in its smallest cell, at chemical potentials midway between those of the film's equilibria with its two neighbouring solids. In rev-vdW-DF2's tests of this slab with Cl, CO and an adatom, a finer k-mesh than the energies' moved an energy of adsorption by up to 0.02 eV (0.9%), a wider cell (where the site was the same) by 0.02 eV (0.9%), and more held layers by 0.02 eV (1.2%), where the percentages are of those energies' mean size.", "method": "Plane-wave PAW DFT in our DFT code. rev-vdW-DF2 made the structures and vibrations, from starts that learned potentials proposed, and r²SCAN+rVV10, optB88-vdW and RPBE are single points on those structures. optB88-vdW is close kin to rev-vdW-DF2, so their agreement shows little, and RPBE has no dispersion, so it binds large fragments too weakly. A star marks what is adsorbed. Each fragment is alone in its cell on a clean face, where a film that grows is crowded and rough. Energies are electronic, with no zero-point energy unless they say so. The slab is Al48Ru36, with its lowest 48 atoms held, in a cell of 1.07 nm² by 25 Å, with a dipole correction. Its k-mesh is 2×2 shifted for structures and 3×3 for energies, which are extrapolated from a Gaussian smearing of 0.2 eV. Each energy had a search for lower electronic states. rev-vdW-DF2's also tested for a magnet, and the other methods have spin only where it found one. Wavenumbers are with the slab held still, so by the reduced mass the stretch of a bond to one of its atoms is too low, by up to about half where that atom is much the lighter. Reactants and products are each at their lowest found, and apart, from runs that aren't among those timed here. Atoms count as bonded within 1.22 times the sum of their covalent radii plus 0.1 Å, and hollows of different stacking aren't told apart.", "search": "The learned potential PET-MAD began 18 scans and 40 guesses with the bonds half made, and refined the lowest, which it also tried at 24 other places. Another learned potential climbed from 32 copies of the lowest tops. DFT tried 2 of the lowest paths, and a lower one may exist. Moves between sites and conformers are taken to be faster than the step. One calculator jumped between all these structures, which is the likely cause of any warning on its trajectory's energy.", "known_errors": ["Against 15 barriers of small molecules on Ru, Rh, Ir and NiAl, derived from measurements (three are those of functionals that match molecular beams, one of them RPBE), the mean absolute error was 0.41 eV (46% of the mean size) in rev-vdW-DF2, 0.50 (55%) in r²SCAN+rVV10, 0.35 (39%) in optB88-vdW and 0.16 (18%) in RPBE. On average rev-vdW-DF2 put the 7 from the gas 0.56 eV (77%) too low, the 5 splittings on the surface 0.29 eV (31%) too low and the 3 recombinations 0.28 eV (22%) too high. In rev-vdW-DF2, 29 differences between them of over 0.2 eV (0.87 on average) were 58% off, and 86% had the right sign. So rev-vdW-DF2 missed our pass mark (0.2 eV and 25%, with differences under 50% off and 85% right in sign). RPBE met it. Trends between faces are barely tested. No measured case had a halogen, a precursor or a large ligand, or was on Mo or a silicide.", "A random 162 steps were searched again on PET-MAD alone, about three times as hard and from another seed. In rev-vdW-DF2 its top was over 0.1 eV lower (about 14% of a typical barrier) in 24, and that much higher in 11. Only 10 of the lower ones were converged saddles that lead to the products, and those were at most 0.5 eV lower.", "As a test of the program alone, VASP made r²SCAN+rVV10 single points on the same structures for 1099 steps of smaller fragments without spin. Its barriers differed from our DFT code's by a mean 0.004 eV (0.6% of their mean size), and by at most 0.03."], "outcome": "The top is a saddle that was converged on DFT's forces, with a negative curvature along its mode. DFT relaxations from its two sides gave the structures before and after it. Those could stop at 0.05 eV/Å, so either may be a shelf and no true minimum.", "top_above_the_reactants_eV": {"rev-vdW-DF2": 1.76, "r²SCAN+rVV10": 1.79, "optB88-vdW": 1.81, "RPBE": 1.83, "range": "0.07 eV, 4% of their mean size (0.05 eV without RPBE)"}, "reaction_energy_eV": {"rev-vdW-DF2": 0.34, "r²SCAN+rVV10": 0.36, "optB88-vdW": 0.35, "RPBE": 0.62, "range": "0.28 eV, 67% of their mean size (0.02 eV without RPBE)", "signs": "agree"}, "rates": {"about": "By transition-state theory, at kT/h over the highest in free energy of the top and the two sides, with no tunnelling, diffusion or count of equivalent paths. Where two fragments meet, a constant is per site, and is to be multiplied by both coverages. The adsorbate's atoms vibrate harmonically on a rigid slab, with imaginary modes and those under 50 cm⁻¹ raised to that, which understates the entropy of what is loosely bound.", "°C": [200, 300, 400], "forward": {"rev-vdW-DF2_zero_point_change_to_the_top_eV": -0.2, "rev-vdW-DF2_prefactor_over_the_top_at_300_°C_per_s": "1.0e+13", "log10_rate_constant_per_s": {"rev-vdW-DF2": [-3.7, -0.7, 1.4], "r²SCAN+rVV10": [-4.0, -1.0, 1.1], "optB88-vdW": [-4.3, -1.2, 1.0], "RPBE": [-4.5, -1.4, 0.8], "range": [0.8, 0.7, 0.6], "range_without_RPBE": [0.6, 0.5, 0.4]}}, "backward": {"rev-vdW-DF2_zero_point_change_to_the_top_eV": -0.04, "rev-vdW-DF2_prefactor_over_the_top_at_300_°C_per_s": "3.5e+13", "log10_rate_constant_per_s": {"rev-vdW-DF2": [-1.2, 1.5, 3.3], "r²SCAN+rVV10": [-1.3, 1.4, 3.2], "optB88-vdW": [-1.7, 1.0, 2.9], "RPBE": [0.9, 3.2, 4.8], "range": [2.6, 2.2, 1.9], "range_without_RPBE": [0.5, 0.5, 0.4]}}}, "in_rev-vdW-DF2": {"apart": {"CHNH*": "C to 1 Al; N to 1 Al", "HCN*": "C to 2 Al and 1 Ru; H to 1 Al; N to 2 Al and 1 Ru", "H*": "H to 1 Al"}, "along_the_path": {"before": {"eV_against_the_top_on_the_structures_mesh": -0.72, "parting_N3–H4_Å": 1.04, "bonded": "C to 2 Al; N to 1 Al"}, "top": {"eV_against_the_top_on_the_structures_mesh": 0.0, "parting_N3–H4_Å": 1.39, "bonded": "C to 1 Al; N to 1 Al; H to 1 Al and 1 Ru"}, "after": {"eV_against_the_top_on_the_structures_mesh": -0.85, "parting_N3–H4_Å": 2.45, "bonded": "C to 1 Al; N to 1 Al; H to 1 Ru"}}, "at_the_top": {"bonds_to_the_slab_Å": {"C1–Al(s)": [2.06], "N3–Al(s)": [1.98], "H4–Al(s)": [1.85], "H4–Ru(s)": [2.01]}, "own_bonds_Å": {"C1–H2": 1.11, "C1–N3": 1.3}, "bader_charge_e": -1.33, "bader_charges_e": {"C1": 0.05, "H2": 0.02, "N3": -1.35, "H4": -0.05}, "work_function_eV": {"clean": 3.36, "with_it": 3.71}, "d_band_centre_of_the_bonded_atoms_when_clean_eV": -1.24, "largest_move_of_a_slab_atom_Å": 0.22, "wavenumbers_cm-1": "1250i 137 194 287 378 460 705 1056 1159 1294 1420 2858", "structure_Å": "C1 0.00 0.00 1.99; H2 -0.57 0.16 2.93; N3 1.11 0.66 1.86; H4 1.62 -0.03 0.76; Al(s) -0.49 -0.90 0.21; Al(s) 1.23 1.66 0.15; Ru(s) 1.64 -0.45 -1.20"}}, "run_times": ["a search for a fragment's poses with the learned potential PET-MAD (88 atoms): 147 s on 16 vCPUs (AMD EPYC).", "a search for a step's saddles with the learned potential PET-MAD (88 atoms): 745 s on 16 vCPUs (AMD EPYC).", "rev-vdW-DF2 search for a saddle and its ends in our DFT code, with the learned potential PET-MAD choosing the steps (88 atoms): 591 s on 16 vCPUs (AMD EPYC).", "rev-vdW-DF2 relaxation of a slab in our DFT code (84 atoms): 28 s on 16 vCPUs (AMD EPYC).", "rev-vdW-DF2 single point on a slab in our DFT code, with a search for lower electronic states, 3 runs (84 to 88 atoms): 19 to 381 s each on 16 vCPUs (AMD EPYC).", "r²SCAN+rVV10 single point on a slab in our DFT code, with a search for lower electronic states, 2 runs (84 to 88 atoms): 89 to 155 s each on 16 vCPUs (AMD EPYC).", "optB88-vdW single point on a slab in our DFT code, with a search for lower electronic states, 2 runs (84 to 88 atoms): 42 to 68 s each on 16 vCPUs (AMD EPYC).", "RPBE single point on a slab in our DFT code, with a search for lower electronic states, 2 runs (84 to 88 atoms): 21 to 46 s each on 16 vCPUs (AMD EPYC).", "searches for saddles and their ends with a learned potential, and not DFT (88 atoms): 10 s on one shared H100.", "rev-vdW-DF2 force constants of an adsorbate by finite differences in our DFT code (88 atoms): 363 s on 16 vCPUs (AMD EPYC)."]}